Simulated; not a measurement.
{"formula": "ErCrO4", "space_group": "I4_1/a", "property": "magnetic ground state among collinear orders", "method": {"name": "r²SCAN+U (U = 1 eV on Cr)", "program": "our DFT code", "known_error": "On oxides and halides with a U in our tests, it told rightly whether a magnet has a net moment or is an antiferromagnet in 158 of 184, missed measured ordered moments by 0.3 μB on average, and gave an order to 10 of 11 that really have none. Its competing phases and elements may have used one too. Put on one zero, their energies agreed within 0.13 meV per atom in nine of ten, but about one magnetic run in fifty ended in another state."}, "notes": ["The moments are spins alone, and a site's is that within a sphere whose radius is about 0.4 of its atom's shortest bond.", "A real form can lie above another if it is made at high pressure or temperature. DFT can also misrank two forms, as r²SCAN puts rutile above anatase, and hcp Co above bcc.", "Er is calculated as trivalent, with its 4f electrons held in the core, so their moment and levels are left out. Its PAW file is pslibrary's, regenerated with an added f projector that was set by agreement with VASP."], "caution": "Some of these results are doubtful; see the notes after them.", "values": {"magnetic_order_without_4f_moments": "antiferromagnetic", "kind_of_order_is_decided_in_this_method": false, "net_moment_without_4f_moments_μB_per_formula_unit": 0.0, "site_moments_without_4f_moments_μB": {"Cr": [0.8, -0.8]}, "list_of_orders": [{"order": "the ground state's order (spins opposed in all of the Cr–Cr pairs at 3.72 Å and none at 4.96 Å)", "energy_meV_per_magnetic_atom": -0.7}, {"order": "parallel spins", "energy_meV_per_magnetic_atom": 0}, {"order": "spins opposed in 3/4 of the Cr–Cr pairs at 3.72 Å and half at 4.96 Å", "energy_meV_per_magnetic_atom": 0.1}, {"order": "spins opposed in half of the Cr–Cr pairs at 3.72 Å and none at 4.96 Å", "energy_meV_per_magnetic_atom": 0.2}]}, "structure": {"origin_choice": 2, "cell": {"a": 4.963, "c": 11.11}, "sites": [["Er", "4a", 0, 0.25, 0.125], ["Cr", "4b", 0, 0.25, 0.625], ["O", "16f", 0.1458, 0.0085, 0.297]], "relaxed_in": "r²SCAN+U (U = 1 eV on Cr)", "starting_structure": "a calculated one from the Materials Project"}, "measured": ["The measured magnetic order is antiferromagnetic, from the heat capacity, on a powder, at low temperature (Palacios et al., Journal of Solid State Chemistry, 2022). The calculation holds the 4f electrons of Er in the core, and so leaves out their moments. Where those moments order, they can change the other spins' order too, so the calculated order may be one that the real crystal has only when it is warmer.", "A real order can be non-collinear, or repeat over a longer distance than any of the few arrangements that are calculated."], "ground_state": {"method": "r²SCAN+U", "program": "our DFT code", "energy_above_hull_meV_per_atom": 10}, "notes_on_the_results": {"notes": ["By their coarse meshes of k-points, the list's energies can be several meV off.", "The crystal lies 10 meV per atom above another structure of this formula, one from the Materials Project in space group I4_1/amd.", "The magnetic order is undecided, since the lowest states are too close to rank with confidence. One of them has a net moment of 1.0 μB per formula unit, and the values are for another. Spins are opposed in all of the Cr–Cr pairs at 3.72 Å and in none at 4.96 Å. The spins form alternating (001) layers, 2.8 Å apart.", "This is the lowest state found from 12 collinear starts. The list's distances and energies, per Cr, are from rougher runs with fewer k-points, on the structure relaxed from parallel spins. With the full k-points, and relaxed only where that promised a gain, this state lies 0.7 meV per Cr below parallel spins. Relaxing this order promised next to no gain, so its structure is the one to which the parallel start relaxed. The gap depends on the order: in r²SCAN+U and on the same k-points, another state, with a net moment of 1.0 μB per formula unit, has a gap that is 0.31 eV narrower. In the rougher runs, an opposed order at +0.1 meV per Cr has a gap in r²SCAN+U that is 0.43 eV wider than parallel spins'. The list leaves out further states, from +0.5 up.", "The electrons with a U may settle in several states, and this is the lowest that a search found in this cell.", "In our tests on oxides of tetravalent or pentavalent Cr, so narrow a gap in r²SCAN with a U was typically a quarter of HSE06's. So it may be several times too narrow, though the only one that we could set against measurement was too wide."]}}